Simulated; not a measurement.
{"formula": "La5PtTe4", "space_group": "I4/mmm", "property": "orbital make-up of the electronic states", "method": {"name": "r²SCAN+rVV10, with Löwdin's projections of the states", "program": "our DFT code", "known_error": "In our tests on 61 crystals, our DFT code and VASP agreed within 0.05 eV on a centre and 1 point on a share nine times in ten, but another choice of orbitals often changes a share by 10 to 60% of itself, and typically moves a centre by 0.1 eV, or by 0.3 for an early metal's d and 0.7 for a metal's p."}, "notes": ["Our DFT code projects the states on free atoms' orbitals, made orthogonal by Löwdin's method, and our own script averages over energy, so counts and shares are approximate.", "A shell's centre is the mean energy of the middle 80% of its filled states, over all its element's atoms, and its marks are the means around their 10% and 90% points. Its count includes its share of the bonds, so a formally empty shell has one too.", "Energies are from the Fermi level, and states are counted down to −12 eV, or −17 for La 5d, Te 5s and Te 5p. A shell may have gaps between its marks, so its centre is a mean and needn't be a level. Weight in a distant band can pull a mark far out, and the centre too.", "Densities of states are of both spins, and are converged to about 5%, except beside narrow peaks and in dips. Those at the Fermi level are averaged over about 0.1 eV, so beside a steep edge they take in its tail.", "The rest of the states lies in shells that aren't named, such as most elements' outer s, or in no orbital, as between the atoms. Most metals' empty p shells aren't projected on, so their neighbours' counts and shares take in part of that weight.", "The d shell of La is wide enough to take in part of the neighbours' states, so its weight in the filled states and at the Fermi level can be too high.", "The f shell of La is empty in the free atom, so its count is mixed in from other states, and its weight in the filled states and at the Fermi level depends much on the projection.", "These states are calculated without spin–orbit coupling, which would split Pt 5d and Te 5p."], "structure": {"cell": {"a": 4.532, "c": 31.751}, "sites": [["La", "2a", 0, 0, 0], ["La", "4e", 0, 0, 0.2049], ["La", "4e", 0, 0, 0.4121], ["Pt", "2b", 0, 0, 0.5], ["Te", "4e", 0, 0, 0.102], ["Te", "4e", 0, 0, 0.3072]], "relaxed_in": "r²SCAN+rVV10", "starting_structure": "a calculated one from the Alexandria database"}, "values": {"filled_shells": {"La 5d": {"electrons_per_atom": 2.1, "centre_eV": -2.82, "lower_mark_eV": null, "upper_mark_eV": -0.2}, "La 4f": {"electrons_per_atom": 0.2, "centre_eV": -2.37, "lower_mark_eV": -4.1, "upper_mark_eV": -0.2}, "Pt 5d": {"electrons_per_atom": 8.9, "centre_eV": -3.52, "lower_mark_eV": -4.0, "upper_mark_eV": -2.9}, "Te 5s": {"electrons_per_atom": 1.6, "centre_eV": -12.05, "lower_mark_eV": -12.3, "upper_mark_eV": -11.8}, "Te 5p": {"electrons_per_atom": 4.4, "centre_eV": -3.78, "lower_mark_eV": -4.8, "upper_mark_eV": -2.9}}, "states_at_the_fermi_level_per_eV_per_atom": 0.75, "mean_states_per_eV_per_atom_in_ranges_from_the_fermi_level": {"−1.5 to 0 eV": 0.33, "−0.3 to 0 eV": 0.65, "0 to 0.3 eV": 0.72, "0 to 1.5 eV": 1.53}, "shares_at_the_fermi_level_percent": {"La 5d": 74, "La 4f": 9, "Te 5p": 3, "Pt 5d": 2, "the rest": 12}, "states_at_the_fermi_level_per_eV_per_atom_of_its_element": {"La 5d": 1.11, "La 4f": 0.13, "Pt 5d": 0.18, "Te 5s": 0.002, "Te 5p": 0.056}}, "ground_state": {"method": "r²SCAN+rVV10", "program": "our DFT code", "energy_above_hull_meV_per_atom": 45, "magnetic_order": "none"}, "notes_on_the_results": {"notes": ["Part of La 5d lies far down, among the s bands, which pull its lower mark down to −7.3 eV, so that isn't given as a value.", "Within 1.5 eV of the Fermi level the density of states, per eV and atom and averaged over about 0.1 eV, is highest (6.56) at the upper end of that range. Unaveraged, it is under 0.002, as in a gap or a very light band, from about −2.42 to −1.42 eV."]}, "run_times": {"this_property": ["Our DFT code, r²SCAN+rVV10 single point with density of states (10 atoms, 8×8×8 k-mesh, 15×15×15 k-mesh for the density of states): 57 s on 16 vCPUs (AMD EPYC)."]}}